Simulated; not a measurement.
{"formula": "Na2VO(P2O7)", "space_group": "P4bm", "property": "magnetic ordering temperature, exchange couplings and magnons", "method": {"name": "r²SCAN+U (U = 1 eV on V) fit to collinear orders' energies, with a classical Monte Carlo", "program": "The DFT code and UppASD 6.0.2", "known_error": "On oxides and fluorides with a U it was mostly too low, and came within a quarter of the measured ordering temperature for 7 of 9 in our first test but only 1 of 11 in a second, where it gave 0.1 to 2 times the measured one, and it was far too high for a ferromagnetic iodide."}, "notes": ["These values belong to the calculated collinear order, which may well not be the real one, and another order would have others.", "The couplings are from the energies of collinear orders, with the relaxed crystal held. 13 runs were made, in cells of up to 52 atoms. The k-meshes have 12 to 27 points.", "The magnons are from linear spin-wave theory without anisotropy.", "The Curie–Weiss temperature is much rougher than an ordering temperature, and can have the wrong sign where couplings compete.", "A coupling's neighbours are the number of such pairs that an atom of its first site has, on average.", "With the same couplings, quantum spins S would have mean-field and Curie–Weiss temperatures (S + 1)/S times as large as these classical ones.", "With a U the couplings and magnons may still be too strong. Classical spins order too low, which can hide that in the temperature.", "The remaining notes are on the crystal's structure and ground state.", "A real form can lie above another if it is made at high pressure or temperature. DFT can also misrank two forms, as r²SCAN puts rutile above anatase, and hcp Co above bcc.", "r²SCAN+U can choose the wrong magnetic order, or give one to a crystal that really has none.", "A U can give moments to a compound with one d electron that really has none, as it does the metal SrVO₃, and VO₂, whose ions really pair."], "caution": "Some of these results are doubtful; see the notes after them.", "values": {"neel_temperature_K": 1.3, "mean_field_temperature_K": 2.9, "curie_weiss_temperature_K": -3.5, "model_keeps_the_order": true, "magnon_bandwidth_meV": 1.5, "fastest_magnon_speed_km_per_s": 0.94, "slowest_magnon_speed_km_per_s": 0.07, "mean_spins_with_what_they_induce_μB": {"V": 1.0}, "chief_couplings": [{"pair": "V–V", "distance_Å": 4.88, "neighbours": 2, "spins": "parallel", "J_meV": 0.0}, {"pair": "V–V", "distance_Å": 5.83, "neighbours": 4, "spins": "opposed", "J_meV": -0.21}, {"pair": "V–V", "distance_Å": 8.25, "neighbours": 4, "spins": "parallel", "J_meV": -0.02}]}, "structure": {"cell": {"a": 8.251, "c": 4.88}, "sites": [["Na", "4c", 0.1744, 0.6744, 0], ["V", "2a", 0, 0, 0.4469], ["P", "4c", 0.3707, 0.8707, 0.4607], ["O", "2a", 0, 0, 0.7727], ["O", "2b", 0.5, 0, 0.3385], ["O", "4c", 0.3719, 0.8719, 0.7658], ["O", "8d", 0.0772, 0.2127, 0.3236]], "relaxed_in": "r²SCAN+U (U = 1 eV on V)", "starting_structure": "a calculated one from the Materials Project"}, "ground_state": {"method": "r²SCAN+U", "program": "dft", "energy_above_hull_meV_per_atom": 48, "magnetic_order": "antiferromagnetic"}, "notes_on_the_results": {"notes": ["They are fitted to E = −Σ J e·e over pairs of unit vectors, so a positive J favours parallel spins. There are 4 couplings, out to 8.3 Å, which take in those of longer bonds. Of the couplings, 1 is too small to tell from none, and taken as none. The fit misses the energies by 0.00 meV per spin, where those energies span 0.84 meV per spin.", "All of one atom's couplings add up to: V +0.75 meV. In such a sum each counts as positive where it favours this order. In the model, parallel spins lie 0.83 meV per spin above this order, with the structure held.", "In the model this order is stable against every small turn, so no spiral, canting or other order lies lower.", "In one direction its order has next to no stiffness, since its layers or chains are hardly coupled or since couplings cancel, and a lone layer or chain of such spins never quite orders. So the Monte Carlo's figure is only an estimate: the temperature at which the order spreads across the finite sample that was simulated, or across one of its layers. Whether and where the real crystal orders would depend on its anisotropy and on quantum fluctuations, which are left out.", "The remaining notes are on the crystal's structure and ground state.", "Another structure of this formula, one from the Materials Project in space group P2_1/c, lies 38 meV per atom below the crystal."]}, "run_times": {"this_property": ["r²SCAN+U single point, 3 runs (spin-polarised): from 23 s (26 atoms, 24 k-points) to 46 s (52 atoms, 12 k-points) on 4 vCPUs (AMD EPYC), summing to 92 s.", "r²SCAN+U single point, 10 runs (52 atoms, spin-polarised): from 16 s to 26 s (both of those: 3×3×3 k-mesh) on 16 vCPUs (AMD EPYC), summing to 3.4 min.", "UppASD, classical Heisenberg Monte Carlo temperature scan with the model's ground state and spin waves (2 spins and 10 couplings per cell, supercells of some thousands of spins): 35 s on 16 vCPUs (AMD EPYC).", "Together these used 70 vCPU-minutes."]}}